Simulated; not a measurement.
{"formula": "CaAu(SeO3)2", "space_group": "C2/c", "property": "Bader charges", "method": {"name": "r²SCAN, with Bader's analysis of the density", "program": "our DFT code", "known_error": "In our tests on over 100 crystals, our DFT code's and VASP's mean charges of an element differed by 0.01 e in the median, and by about 0.3 e at most, in perchlorates, where our DFT code's match a calculation with all the electrons."}, "notes": ["Sites are numbered by element in the order of the structure's list, and are given only where an element's atoms differ by 0.05 e or more.", "A Bader charge is not an oxidation state: in a salt it's usually smaller, and in an alloy it also counts how the atoms share the space.", "Our own script averages the atoms' charges, and gives any maximum of the density on a bond between two like atoms of a non-metal or metalloid to those atoms.", "The values leave out spin–orbit coupling.", "The remaining notes are on the crystal's structure and ground state.", "r²SCAN can choose the wrong magnetic order, or give one to a crystal that really has none."], "caution": "The crystal's structure or ground state is in some doubt; see the notes after the results.", "structure": {"cell": {"a": 7.769, "b": 5.279, "c": 14.976, "beta": 92.55}, "sites": [["Ca", "4e", 0, 0.0724, 0.25], ["Au", "4a", 0, 0, 0], ["Se", "8f", 0.1341, 0.5024, 0.1084], ["O", "8f", -0.0315, 0.2101, 0.878], ["O", "8f", 0.0419, 0.2988, 0.4023], ["O", "8f", 0.2008, 0.4332, 0.2127]], "relaxed_in": "r²SCAN", "starting_structure": "a calculated one from the Open Quantum Materials Database"}, "values": {"mean_charges_e": {"Ca": 1.68, "Au": 0.88, "Se": 2.03, "O": -1.1}, "charges_of_unlike_sites_e": {"O1": -1.07, "O2": -1.07, "O3": -1.16}, "mean_basin_volumes_Å3": {"Ca": 12.3, "Au": 21.4, "Se": 14.7, "O": 15.1}}, "ground_state": {"method": "r²SCAN", "program": "our DFT code", "energy_above_hull_meV_per_atom": 88, "magnetic_order": "antiferromagnetic"}, "notes_on_the_results": {"notes": ["The remaining notes are on the crystal's structure and ground state.", "Without a U, the gap in r²SCAN of a compound with moments on an open d shell can be several times too narrow."]}, "run_times": {"this_property": ["Our DFT code, r²SCAN single point with Bader charges (40 atoms, 64 k-points, spin-polarised): 1.8 min on 16 vCPUs (Intel Xeon)."]}}